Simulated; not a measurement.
{"formula": "Cs3NpS4", "space_group": "Cmmm", "property": "effective masses", "method": {"name": "r²SCAN+rVV10 without spin–orbit coupling or phonons, as the bare bands' conductivity masses, averaged over each edge's carriers at 300 K", "program": "The DFT code and BoltzTraP2 26.3.1"}, "notes": ["A carrier's mass is the harmonic mean over directions.", "The distance to the next band is the least at one k-point, among the states within 0.1 eV of the edge.", "The masses are averaged over magnetic domains.", "The moments are held in their order, which a real crystal may have lost at 300 K. Another order, even of nearly the same energy, can halve or double a heavy mass.", "Values are capped at 50 mₑ. A heavier mass is only rough, and the interpolation's noise can make it far too light.", "The magnetic cell is 4 times as large as the crystal's primitive cell. That folds the bands, so the next band can be the same one, brought from another wavevector.", "In reality an actinide's 5f bands are much changed by spin–orbit coupling and by correlation, which are left out, so the figures for any edge that is made of them are only a rough guide.", "The remaining notes are on the crystal's structure and ground state.", "A partly filled 5f shell has several states in r²SCAN, and a calculation can end in one that is up to 0.1 eV per atom above the lowest, with another gap and another ranking of the magnetic orders.", "The ground state's moments on neptunium are the spins alone, without the orbital moments that spin–orbit coupling brings. The real moments on neptunium, and their order, may be quite different, or they may vanish.", "r²SCAN puts the filled 5f levels of neptunium too high and the empty ones too low, so the real gap may be much wider than r²SCAN's.", "r²SCAN+rVV10 can choose the wrong magnetic order, or give one to a crystal that really has none."], "caution": "Some of these results are doubtful; see the notes after them.", "values": {"electron_mass_mₑ": 5.0, "electron_masses_by_direction_mₑ": {"along c": 2.2, "along b": 8.8, "along a": 39}, "electron_density_of_states_mass_mₑ": 3.7, "effective_density_of_conduction_states_at_300_K_per_cm3": 1.8e+20, "distance_to_the_next_conduction_band_of_its_spin_eV": 0.03, "hole_mass_mₑ": 3.7, "hole_masses_by_direction_mₑ": {"along c": 1.2, "along a": "over 50", "along b": "over 50"}, "hole_density_of_states_mass_mₑ": 5.1, "effective_density_of_valence_states_at_300_K_per_cm3": 2.9e+20, "distance_to_the_next_valence_band_of_its_spin_eV": 0.01}, "structure": {"cell": {"a": 9.516, "b": 13.71, "c": 4.236}, "sites": [["Cs", "2a", 0, 0, 0], ["Cs", "4f", 0.25, 0.25, 0.5], ["Np", "2b", 0.5, 0, 0], ["S", "4h", 0.3106, 0, 0.5], ["S", "4i", 0, 0.3189, 0]], "relaxed_in": "r²SCAN+rVV10", "starting_structure": "a calculated one from the Alexandria database"}, "ground_state": {"method": "r²SCAN+rVV10", "program": "dft", "energy_above_hull_meV_per_atom": 78, "magnetic_order": "antiferromagnetic"}, "notes_on_the_results": {"notes": ["Holes: 1.24 mₑ along c, 760 along a and 870 along b, with a harmonic mean of 3.72. Their density-of-states mass, with all bands and valleys, is 5.14 mₑ. At the edge's own wavevector, the next band of its spin lies 0.01 eV lower. Among the states within 0.1 eV of the edge, that vertical distance is no smaller.", "The gap of these bands, 0.81 eV, is well under HSE06's, 1.43, so their edges may be other states than the real ones, or have other shapes."], "on_the_method": {"known_error": "We have no test on magnets or on bands as narrow as its electrons' and holes', whose masses depend strongly on the functional, and whose real carriers often hop as small polarons."}}, "run_times": {"this_property": ["r²SCAN+rVV10 single point with band energies, 6 runs (32 atoms, 48 k-points, spin-polarised): from 5.3 min (bands at 21 k-points) to 20 min (bands at 320 k-points) on 16 vCPUs (Intel Xeon), summing to 71 min.", "BoltzTraP2, band interpolation and Boltzmann transport (32 atoms, 26 bands, 160 irreducible k-points): 7 s on 4 vCPUs (AMD EPYC).", "Together these used 19 vCPU-hours."]}}